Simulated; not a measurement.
{"formula": "Tl2Cu2NiF6", "space_group": "C2/m", "property": "band gap", "method": {"name": "HSE06, without phonons or spin–orbit coupling, but for the values that name the coupling", "program": "dft", "known_error": "In our tests on 44 magnetic insulators of 3d metals, HSE06 missed the measured gap, mostly an edge of absorption, by 0.7 eV on average, and was usually too wide."}, "notes": ["Whether the gap is direct is judged in the zone of the magnetic cell, which is twice as large as the crystal's primitive cell and folds its bands.", "Excitations within a partly filled d shell can absorb light far below this gap.", "That is with the moments along c, and is only an estimate, since a magnet's band edges may be other states in the two methods.", "The remaining notes are on the crystal's structure and ground state.", "r²SCAN+U can choose the wrong magnetic order, or give one to a crystal that really has none."], "structure": {"cell": {"a": 10.638, "b": 5.721, "c": 6.6, "beta": 125.24}, "sites": [["Tl", "4i", 0.2333, 0, 0.7794], ["Cu", "4i", 0.4025, 0, 0.5597], ["Ni", "2a", 0, 0, 0], ["F", "4i", 0.2318, 0, 0.2233], ["F", "8j", 0.0254, 0.2486, 0.8115]], "relaxed_in": "r²SCAN+U (U = 2.4 eV on Ni)", "starting_structure": "a calculated one from the Alexandria database"}, "values": {"band_gap_eV": 3.04, "gap_type": "indirect", "least_direct_gap_eV": 3.15, "band_gap_with_spin_orbit_eV": 2.94, "sizes_of_the_largest_moments_within_atomic_spheres_μB": {"Ni": 1.75}}, "ground_state": {"method": "r²SCAN+U", "program": "dft", "energy_above_hull_meV_per_atom": 120, "band_gap_eV": 1.73, "band_gap_with_spin_orbit_eV": 1.63, "magnetic_order": "antiferromagnetic"}, "notes_on_the_results": {"notes": ["The gap with spin–orbit coupling is HSE06's, less the 0.10 eV that the coupling takes from the gap in r²SCAN+U on this structure."]}, "run_times": {"this_property": ["HSE06 single point with band energies (22 atoms, 24 k-points, bands at 4 k-points, spin-polarised): 1.8 min on 16 vCPUs (Intel Xeon)."]}}